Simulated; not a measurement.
{"formula": "Tl4USe5", "space_group": "I4/m", "property": "spin–orbit splittings at the band edges", "method": {"name": "r²SCAN with spin–orbit coupling", "program": "dft", "known_error": "In our tests on 11 semiconductors with no atom heavier than tellurium, r²SCAN's split-off energies were typically 5% under the measured ones (in Carrier and Wei, arXiv:cond-mat/0403409), while its gaps are usually too narrow, and its spin splittings have had only one test against measurement (Sakano et al., arXiv:1205.3005)."}, "notes": ["The bands, and so the gap, were made self-consistent with spin–orbit coupling, with no atom moved.", "The crystal has an inversion, which with time reversal keeps every level twofold, so no band's spins are split.", "Coordinates of k are in the reciprocal axes of the conventional cell.", "The remaining notes are on the crystal's structure and ground state.", "Without spin–orbit coupling, a narrow gap in r²SCAN+rVV10 of a compound of Sb, Te, Hg or Tl can be too wide as well as too narrow.", "With spin–orbit coupling a gap in r²SCAN+rVV10 is usually too narrow, so it needn't be nearer the real one than the gap without."], "values": {"r²SCAN_gap_without_the_coupling_eV": 0.77, "r²SCAN_gap_with_the_coupling_eV": 0.56, "valence_top_at": "near k = (0.04, 0, 0.53)", "conduction_bottom_at": "near k = (1, 0, 0.22)", "valence_spin_splitting_meV": 0, "valence_spin_splitting_coefficient_α_eV_Å": 0, "conduction_spin_splitting_meV": 0, "conduction_spin_splitting_coefficient_α_eV_Å": 0}, "structure": {"cell": {"a": 9.928, "c": 5.963}, "sites": [["Tl", "8h", 0.1801, 0.4208, 0], ["U", "2a", 0, 0, 0], ["Se", "2b", 0, 0, 0.5], ["Se", "8h", 0.1121, 0.7596, 0]], "relaxed_in": "r²SCAN+rVV10", "starting_structure": "a calculated one from the Open Quantum Materials Database"}, "ground_state": {"method": "r²SCAN+rVV10", "program": "dft", "energy_above_hull_meV_per_atom": 53, "magnetic_order": "none"}, "notes_on_the_results": {"notes": ["Without the coupling, neither edge is a threefold level that lies clear of the other bands, so no split-off energy is given.", "The remaining notes are on the crystal's structure and ground state.", "The crystal's relaxation began in space group I4 with 10 atoms in the primitive cell, and ended within 0.03 Å of the higher symmetry of space group I4/m."]}, "run_times": {"this_property": ["r²SCAN single point, 2 runs (10 atoms): 16 s (32 k-points) and 25 s (160 k-points) on 4 vCPUs (Intel Xeon).", "r²SCAN single point with band energies (10 atoms, 96 k-points, bands at 60 k-points): 10 s on 16 vCPUs (AMD EPYC).", "r²SCAN single point with band energies (10 atoms, 96 k-points, bands at 17 k-points): 31 s on 4 vCPUs (Intel Xeon).", "r²SCAN+SOC single point with band energies (10 atoms, 48 k-points, with a search for the band edges over many further k-points): 23 s on 16 vCPUs (Intel Xeon).", "Together these used 14 vCPU-minutes."]}}